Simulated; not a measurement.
{"step": "Si2Cl6* → 2 SiCl3*", "covered_by": "Cl*, 9 in the cell, or 7.8 a nm²", "face": "NiSi₂(111)", "about": "Part of a network of reactions for the thermal atomic layer deposition of NiSi2 on itself. The slab was cut from the crystal at rev-vdW-DF2's lattice (a = 5.437 Å), and is 10.9 Å thick, with its lowest 50% of atoms held and Si outermost. In rev-vdW-DF2 it had the lowest surface energy of 18 endings of 9 low-index faces that aren't polar, each in its smallest cell, at chemical potentials midway between those of the film's equilibria with its two neighbouring solids. In rev-vdW-DF2's tests of this slab with Cl, CO and an adatom, a finer k-mesh than the energies' moved an energy of adsorption by up to 0.02 eV (2.5%), a wider cell (where the site was the same) by 0.009 eV (1.1%), and more held layers by 0.01 eV (1.2%), where the percentages are of those energies' mean size.", "method": "Plane-wave PAW DFT in our DFT code. rev-vdW-DF2 made the structures and vibrations, from starts that learned potentials proposed, and r²SCAN+rVV10, optB88-vdW and RPBE are single points on those structures. optB88-vdW is close kin to rev-vdW-DF2, so their agreement shows little. RPBE has no dispersion, so it binds large fragments too weakly, to the slab and to each other. A star marks what is adsorbed. Energies are electronic, with no zero-point energy unless they say so. PET-MAD ran with D3 dispersion. The slab is Ni36Si72, with its lowest 54 atoms held, in a cell of 1.15 nm² by 32.5 Å, with a dipole correction. Its k-mesh is 2×2 shifted for structures and 3×3 shifted for energies, which are extrapolated from a Gaussian smearing of 0.2 eV. Each energy had a search for lower electronic states. rev-vdW-DF2's also tested for a magnet, and the other methods have spin only where it found one. In a bond or a structure the slab's atoms are marked (s) and the layer's (l), and z is from the slab's highest atom under the layer alone. Atoms count as bonded within 1.22 times the sum of their covalent radii plus 0.1 Å, and hollows of different stacking aren't told apart. Wavenumbers are with the slab held still, so by the reduced mass the stretch of a bond to one of its atoms is too low, by up to about half where that atom is much the lighter. The layer is held still too, so the stretch of a heavy atom's bond to one of its light atoms can be several times too low. The layer's copies are spectators, and whatever the equation names is added to them. Every structure has that same count, which stay whole on the slab but are arranged anew, and its energy is taken against the layer alone, as its own search arranged it, which needn't be the lowest way. What is added can squeeze the spectators into the rest of a small cell, which can cost more than on a wide face at this coverage. Only a metal atom that is added, bare or in a complex, may bond to spectators, and not if one of its ligands is their like. Any other bond to one counts as another species, and so as another step. Whether such a layer would form, or last at a process's temperature, isn't tested here. Each reactant and product is at its lowest found, in a cell of its own with the whole layer. But Si2Cl6* was sought by landing the free molecule, so a lower form may lie behind a barrier. A path may pass through such a form, and the values still count from the given one.", "the_layer_alone_in_rev-vdW-DF2": {"copies_by_their_bonds": {"Cl to 1 Si": 9}}, "search": "The learned potential PET-MAD began 36 scans and 80 guesses with the bonds half made, tried tops in 80 further arrangements of the spectators, and refined the lowest. DFT tried 1 of its lowest paths, and a lower one may exist. Moves between sites, of the spectators too, are taken to be faster than the step.", "known_errors": ["Against 15 barriers of small molecules on Ru, Rh, Ir and NiAl, derived from measurements (three are those of functionals that match molecular beams, one of them RPBE), the mean absolute error was 0.41 eV (46% of the mean size) in rev-vdW-DF2, 0.50 (55%) in r²SCAN+rVV10, 0.35 (39%) in optB88-vdW and 0.16 (18%) in RPBE. On average rev-vdW-DF2 put the 7 from the gas 0.56 eV (77%) too low, the 5 splittings on the surface 0.29 eV (31%) too low and the 3 recombinations 0.28 eV (22%) too high. In rev-vdW-DF2, 29 differences between them of over 0.2 eV (0.87 on average) were 58% off, and 86% had the right sign. So rev-vdW-DF2 missed our pass mark (0.2 eV and 25%, with differences under 50% off and 85% right in sign). RPBE met it. Trends between faces are barely tested. No measured case had a halogen, a precursor or a large ligand, or was on Mo or a silicide.", "That check is of clean faces. Among spectators only two values were checked, water's binding among O on Ru and CO's barrier to burning among O on Rh (with 0.44 of a layer, against the measured 0.5), and the mean absolute error was 0.18 eV (20% of the mean size) in rev-vdW-DF2, 0.33 (37%) in r²SCAN+rVV10, 0.18 (21%) in optB88-vdW and 0.27 (30%) in RPBE. These are too few for a pass.", "A lower arrangement may exist. A fragment that is no step's reactant has seldom had such a start.", "Of 161 random states and tops on covered faces, a search twice as long from another seed found one lower by over 0.1 eV for 29 (18%), by 1.12 eV at most, and only a higher one for 25. It found one for 1 of the 2 that had none.", "In 14 random cases with no spin in the narrower cells, VASP's r²SCAN+rVV10 gave the saddles' heights over their two ends within 0.008 eV of this program's on average (1.0% of their mean size), and 0.04 eV at worst."], "outcome": "On the lowest proposed path DFT couldn't converge this step's saddle, so the barrier is only an estimate, which may be too high or too low. The top is no stationary point: DFT relaxed it with its reacting coordinates held where PET-MAD's path was highest, and with springs on any other bond within the adsorbate that was about to part. Its distances from the slab were held too, as a first relaxation slid away from that point or was otherwise unsound. ", "in_rev-vdW-DF2": {"apart": {"Si2Cl6*": "it lies clear of the slab"}, "at_the_top": {"bonds_to_the_slab_Å": "none, and the nearest contact is 5.12 Å", "own_bonds_Å": {"Cl1–Si2": 2.06, "Si2–Cl3": 2.06, "Si2–Cl4": 2.04, "Si5–Cl6": 2.06, "Si5–Cl7": 2.06, "Si5–Cl8": 2.06}, "bader_charge_e": 0.03, "bader_charges_e": {"Cl1": -0.7, "Si2": 2.12, "Cl3": -0.7, "Cl4": -0.7, "Si5": 2.1, "Cl6": -0.7, "Cl7": -0.69, "Cl8": -0.7}, "work_function_eV": {"the_layer_alone": 5.79, "with_it": 5.67}, "moment_of_the_cell_μB": 0.01, "wavenumbers_cm-1": "19i 15i 12i 4 9 14 19 21 25 36 41 44 152 152 154 156 211 220 411 432 542 548 553 570", "to_the_nearest_spectators_Å": ["Cl4–Cl(l) 3.36", "Cl7–Cl(l) 3.45", "Cl4–Cl(l) 3.47"]}}, "notes": ["The clean face's top is no saddle.", "The two faces' tops are bound in unlike ways, so their difference includes a change of path.", "In RPBE the reactant lies above the free molecule at this structure, so barriers and rates from that state mean little there."], "run_times": ["a search for a fragment's layers with the learned potential PET-MAD (126 atoms): 3,204 s on 16 vCPUs (AMD EPYC).", "anneals by molecular dynamics, and relaxations with a learned potential, and not DFT (117 atoms): 28 s on one shared H100.", "relaxations with a learned potential, and not DFT (117 atoms): 1 s on one shared H100.", "rev-vdW-DF2 relaxation of a slab in our DFT code (117 atoms): 87 s on 16 vCPUs (AMD EPYC).", "rev-vdW-DF2 single point on a slab in our DFT code, with a search for lower electronic states, 4 runs (117 to 125 atoms): 49 to 2,000 s each on 16 vCPUs (AMD EPYC, Intel Xeon).", "a search for a fragment's poses with the learned potential PET-MAD (116 atoms): 543 s on 16 vCPUs (Intel Xeon).", "a search for a step's saddles with the learned potential PET-MAD, 2 runs (116 to 125 atoms): 3,742 to 6,800 s each on 16 vCPUs (AMD EPYC).", "a search for a fragment's poses among spectators with the learned potential PET-MAD (125 atoms): 522 s on 16 vCPUs (AMD EPYC).", "rev-vdW-DF2 search for a saddle and its ends in our DFT code, with the learned potential PET-MAD choosing the steps, 2 runs (125 atoms): 1,765 to 15,340 s each on 16 vCPUs (AMD EPYC, Intel Xeon).", "r²SCAN+rVV10 single point on a slab in our DFT code, with a search for lower electronic states (117 atoms): 202 s on 16 vCPUs (AMD EPYC).", "optB88-vdW single point on a slab in our DFT code, with a search for lower electronic states (117 atoms): 56 s on 16 vCPUs (Intel Xeon).", "RPBE single point on a slab in our DFT code, with a search for lower electronic states (117 atoms): 91 s on 16 vCPUs (Intel Xeon).", "rev-vdW-DF2 relaxation of a held top in our DFT code, with the learned potential PET-MAD choosing the steps, 2 runs (125 atoms): 97 to 379 s each on 16 vCPUs (AMD EPYC, Intel Xeon).", "r²SCAN+rVV10 single point on a slab in our DFT code, with a search for lower electronic states, 2 runs (125 atoms): 346 to 466 s each on 32 vCPUs (AMD EPYC).", "optB88-vdW single point on a slab in our DFT code, with a search for lower electronic states, 2 runs (125 atoms): 452 to 547 s each on 32 vCPUs (AMD EPYC, Intel Xeon).", "RPBE single point on a slab in our DFT code, with a search for lower electronic states, 2 runs (125 atoms): 229 to 253 s each on 32 vCPUs (AMD EPYC).", "rev-vdW-DF2 force constants of an adsorbate by finite differences in our DFT code, 4 runs (125 atoms): 615 to 1,649 s each on 16 vCPUs (AMD EPYC, Intel Xeon).", "rev-vdW-DF2 single point on a slab in our DFT code, with a search for lower electronic states (125 atoms): 791 s on 32 vCPUs (Intel Xeon)."]}